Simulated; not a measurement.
{"formula": "RbMgRhF6", "space_group": "Imma", "property": "band gap", "method": {"name": "HSE06, without phonons or spin–orbit coupling, but for the values that name the coupling", "program": "dft", "known_error": "In our tests on 13 compounds of Ru, Rh or Os without moments, to which it gave under 2.3 eV, HSE06's gap was always wider than the measured one, by 0.35 eV on average."}, "notes": ["If this gap lies between the filled and the empty d levels of Rh, excitations within that shell can absorb light far below it.", "Coordinates of k are in the reciprocal axes of the conventional cell."], "structure": {"cell": {"a": 7.206, "b": 7.247, "c": 10.395}, "sites": [["Rb", "4e", 0, 0.25, 0.6558], ["Mg", "4a", 0, 0, 0], ["Rh", "4c", 0.25, 0.25, 0.25], ["F", "4e", 0, 0.25, 0.3308], ["F", "4e", 0, 0.25, 0.9394], ["F", "16j", 0.1984, 0.0464, 0.1293]], "relaxed_in": "r²SCAN", "starting_structure": "a calculated one from the Alexandria database"}, "values": {"band_gap_eV": 3.74, "gap_type": "indirect", "valence_top_at": "zone-boundary point k = (0, 0, 1)", "conduction_bottom_at": "Γ", "least_direct_gap_eV": 3.8, "least_direct_gap_at": "Γ", "band_gap_with_spin_orbit_eV": 3.7}, "ground_state": {"method": "r²SCAN", "program": "dft", "energy_above_hull_meV_per_atom": 0, "band_gap_eV": 1.87, "magnetic_order": "none"}, "notes_on_the_results": {"notes": ["The gap with spin–orbit coupling is HSE06's, less the 0.04 eV that the coupling takes from the gap in r²SCAN on this structure."]}, "run_times": {"this_property": ["HSE06 single point with band energies (18 atoms, 48 k-points, bands at 5 k-points): 27 s on 16 vCPUs (AMD EPYC).", "r²SCAN+SOC single point with band energies (18 atoms, 48 k-points, with a search for the band edges over many further k-points): 15 s on 16 vCPUs (AMD EPYC).", "Together these used 11 vCPU-minutes.", "Of these, the runs added for a study of the band edges with spin–orbit coupling (methods run: r²SCAN+SOC) used 4.0 vCPU-minutes.", "A calculation may also rest on runs that weren't added for it."]}}